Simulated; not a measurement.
{"formula": "Ba3La3Ti4NbO18", "space_group": "R3m", "property": "effective masses", "method": {"name": "r²SCAN without spin–orbit coupling or phonons, as the bare bands' conductivity masses, averaged over each edge's carriers at 300 K", "program": "The DFT code and BoltzTraP2 26.3.1", "known_error": "We have no test on bands as narrow as its holes', whose masses depend strongly on the functional, and whose real carriers often hop as small polarons, while in our tests the electrons' masses of 12 semiconductors were 8% off HSE06's."}, "notes": ["A carrier's mass is the harmonic mean over directions.", "The distance to the next band is the least at one k-point, among the states within 0.1 eV of the edge.", "Values are capped at 50 mₑ. A heavier mass is only rough, and the interpolation's noise can make it far too light.", "Coordinates of k are in the reciprocal axes of the conventional cell.", "The remaining notes are on the crystal's structure and ground state.", "The gap in r²SCAN is typically 20 to 30% too narrow, by our tests."], "values": {"electron_mass_mₑ": 2.5, "electron_masses_by_direction_mₑ": {"in the ab plane": 1.7, "along c": "over 50"}, "electron_density_of_states_mass_mₑ": 5.6, "effective_density_of_conduction_states_at_300_K_per_cm3": 3.3e+20, "conduction_bottom_at": "zone-boundary point k = (0, 0, 1.5)", "distance_to_the_next_conduction_band_eV": 0.0, "hole_mass_mₑ": 4.3, "hole_masses_by_direction_mₑ": {"in the ab plane": 3.3, "along c": 9.6}, "hole_density_of_states_mass_mₑ": 5.6, "effective_density_of_valence_states_at_300_K_per_cm3": 3.3e+20, "valence_top_at": "Γ", "distance_to_the_next_valence_band_eV": 0.0}, "structure": {"cell": {"a": 5.624, "c": 40.892}, "sites": [["Ba", "3a", 0, 0, 0], ["Ba", "3a", 0, 0, 0.1732], ["Ba", "3a", 0, 0, 0.4464], ["La", "3a", 0, 0, 0.2721], ["La", "3a", 0, 0, 0.5481], ["La", "3a", 0, 0, 0.7234], ["Ti", "3a", 0, 0, 0.0847], ["Ti", "3a", 0, 0, 0.3605], ["Ti", "3a", 0, 0, 0.6372], ["Ti", "3a", 0, 0, 0.9134], ["Nb", "3a", 0, 0, 0.8118], ["O", "9b", 0.1628, 0.8372, 0.6125], ["O", "9b", 0.164, 0.836, 0.7765], ["O", "9b", 0.1657, 0.8343, 0.501], ["O", "9b", 0.1665, 0.8335, 0.0563], ["O", "9b", 0.168, 0.832, 0.3356], ["O", "9b", 0.1695, 0.8305, 0.8939]], "relaxed_in": "r²SCAN", "starting_structure": "a calculated one from the Alexandria database"}, "ground_state": {"method": "r²SCAN", "program": "dft", "energy_above_hull_meV_per_atom": 43, "magnetic_order": "none"}, "notes_on_the_results": {"notes": ["Electrons, whose edge lies at the zone-boundary point k = (0, 0, 1.5): 1.69 mₑ in the ab plane and 72 along c, with a harmonic mean of 2.51. Their density-of-states mass, with all bands and valleys, is 5.62 mₑ. Two bands meet at the edge, to within 5 meV."]}, "run_times": {"this_property": ["r²SCAN single point with band energies, 6 runs (29 atoms, 32 k-points): from 12 s (bands at 21 k-points) to 2.1 min (bands at 320 k-points) on 16 vCPUs (AMD EPYC), summing to 6.6 min.", "r²SCAN single point with band energies (29 atoms, 32 k-points, bands at 1 k-point): 18 s on 4 vCPUs (AMD EPYC).", "BoltzTraP2, band interpolation and Boltzmann transport (29 atoms, 13 bands, 450 irreducible k-points): 14 s on 4 vCPUs (Intel Xeon).", "Together these used 1.8 vCPU-hours."]}}